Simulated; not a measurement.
{"formula": "W2MoTe4Se2", "space_group": "P3m1", "property": "electronic permittivity and Born charges", "method": {"name": "HSE06 perturbation theory, with the ions held, on the structure from r²SCAN+rVV10", "program": "dft", "known_error": "In our tests of HSE06 on 19 crystals without moments, the electronic permittivity was typically 2% from the measured one, and at worst 35% too low."}, "notes": ["The indices and the reflectance, at normal incidence, hold well below the gap and above the vibrations, and the polarisability is by Clausius and Mossotti's relation. A single permittivity is a mean over directions, and the single index and the reflectance follow from the mean electronic permittivity. The principal indices are listed lowest first, and the birefringence is their spread.", "Tensors have x along a and y in the plane of a and b, and a Born tensor is that of the atom at its site's listed position, with a row for each direction of the field. An element's sites are numbered in the structure's order.", "The structure's stability wasn't tested in HSE06.", "The remaining notes are on the crystal's structure and ground state.", "The ground state's two gaps alone don't show whether spin–orbit coupling has inverted the bands.", "With spin–orbit coupling a gap in r²SCAN+rVV10 is usually too narrow, unless the bands are inverted, so it needn't be nearer the real one than the gap without."], "caution": "Some of these results are doubtful; see the notes after them.", "values": {"electronic_permittivity": 12.8, "refractive_index": 3.58, "principal_refractive_indices": [2.496, 4.02, 4.02], "birefringence": 1.524, "reflectance_below_the_gap": 0.318, "electronic_polarisability_Å3_per_formula_unit": 42.2, "electronic_permittivity_tensor": [[16.2, 0, 0], [0, 16.2, 0], [0, 0, 6.23]], "born_charges_e": [{"site": "W1", "mean": -2.07, "tensor": [[-2.69, 0, 0], [0, -2.69, 0], [0, 0, -0.85]]}, {"site": "W2", "mean": -0.98, "tensor": [[-1.13, 0, 0], [0, -1.13, 0], [0, 0, -0.69]]}, {"site": "Mo", "mean": -2.51, "tensor": [[-3.32, 0, 0], [0, -3.32, 0], [0, 0, -0.9]]}, {"site": "Te1", "mean": 1.25, "tensor": [[1.66, 0, 0], [0, 1.66, 0], [0, 0, 0.45]]}, {"site": "Te2", "mean": 1.26, "tensor": [[1.66, 0, 0], [0, 1.66, 0], [0, 0, 0.47]]}, {"site": "Te3", "mean": 1.03, "tensor": [[1.33, 0, 0], [0, 1.33, 0], [0, 0, 0.42]]}, {"site": "Te4", "mean": 1.03, "tensor": [[1.35, 0, 0], [0, 1.35, 0], [0, 0, 0.39]]}, {"site": "Se1", "mean": 0.49, "tensor": [[0.56, 0, 0], [0, 0.56, 0], [0, 0, 0.34]]}, {"site": "Se2", "mean": 0.5, "tensor": [[0.57, 0, 0], [0, 0.57, 0], [0, 0, 0.37]]}]}, "structure": {"cell": {"a": 3.451, "c": 21.482}, "sites": [["W", "1a", 0, 0, 0], ["W", "1a", 0, 0, 0.3481], ["Mo", "1b", "1/3", "2/3", 0.6654], ["Te", "1a", 0, 0, 0.5803], ["Te", "1a", 0, 0, 0.7505], ["Te", "1b", "1/3", "2/3", 0.0854], ["Te", "1b", "1/3", "2/3", 0.9146], ["Se", "1b", "1/3", "2/3", 0.2729], ["Se", "1b", "1/3", "2/3", 0.4233]], "relaxed_in": "r²SCAN+rVV10", "starting_structure": "a calculated one from the Alexandria database"}, "ground_state": {"method": "r²SCAN+rVV10", "program": "dft", "energy_above_hull_meV_per_atom": 52, "magnetic_order": "none"}, "notes_on_the_results": {"notes": ["Those differ slightly, which adds to the error of any difference between the runs, and can by itself fail a check.", "The field's first k-mesh was too coarse, so HSE06's response is from a finer one.", "Where the gap without exact exchange is narrow or closed, as it is here, HSE06's electronic permittivity can be far off.", "Spin–orbit coupling more than halves the gap in r²SCAN+rVV10, so these values, which leave it out, may be far off.", "The remaining notes are on the crystal's structure and ground state.", "In a separate calculation of its elastic constants at 0 K, a strain lowered the structure's energy, so it came out mechanically unstable. These values are for it undistorted.", "In r²SCAN+rVV10, a gap as narrow as this crystal's is often half the real one, or less."]}, "run_times": {"this_property": ["HSE06 single point (9 atoms, 49 k-points): 24 s on 16 vCPUs (AMD EPYC).", "HSE06 DFPT permittivity and Born charges with their ground state (9 atoms, 49 k-points): 5.3 min on 32 vCPUs (AMD EPYC).", "HSE06 DFPT permittivity and Born charges with their ground state (9 atoms, 200 k-points, further k-points of its own for the field's response): 5.2 min on 32 vCPUs (AMD EPYC).", "Together these used 5.7 vCPU-hours."]}}